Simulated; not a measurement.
{"formula": "SrSe", "space_group": "Fm-3m", "property": "the gap's shift by zero-point motion and by warming, and its slope", "method": {"name": "the gap with temperature, starting from the crystal as relaxed in r²SCAN+rVV10", "program": "VASP 6.6.1; our DFT code; the learned potential PET-OMAD; the learned potential PET-MAD", "settings": {"functional": "r2SCAN"}, "run_in": "r²SCAN", "by_quantity": ["band gap: r²SCAN+rVV10's gap plus its shift to 300 K, by r²SCAN's harmonic phonons, and in part a learned potential's expansion of a structure that it relaxed and DFT didn't", "slope of the gap with temperature, zero-point shift of the gap: r²SCAN's harmonic phonons, and in part a learned potential's expansion of a structure that it relaxed and DFT didn't"], "in_general": "Second-order perturbation theory (Allen, Heine and Cardona, non-adiabatic) shifts the ground state's band edges by PBEsol's or r²SCAN's harmonic phonons, corrected for long polar waves. Thermal expansion comes from a learned potential, which relaxes the crystal itself, and its effect from the ground state's method. Anharmonicity, spin–orbit coupling and excitons are omitted. PBE's zero-point shifts mostly lie within 25% of measured ones (Miglio and others, 2020), and slopes are usually too gentle. A run that names no functional takes r²SCAN where the tool allows that for the crystal, and otherwise PBEsol. In our tests on 15 crystals, r²SCAN's zero-point shifts were 40% over measured ones at the median. PBEsol's shifts are ABINIT's or Quantum ESPRESSO 7.5's, with our own pseudopotentials. r²SCAN's are VASP's, from displaced supercells. Our scripts join the sums and work out α, the expansion, supercells' force constants and, outside ABINIT, the longest waves."}, "caution": "Some of these results are doubtful; see the notes after them.", "values": {"zero-point_shift_of_the_gap_with_r²SCAN's_phonons_in_meV": -91, "shift_of_the_gap_at_300_K_from_the_static_crystal's_with_r²SCAN's_phonons_in_meV": -148, "change_of_the_gap_with_temperature_near_300_K_with_r²SCAN's_phonons_in_meV/K": -0.308, "change_of_the_gap_with_temperature_near_300_K_at_a_fixed_lattice_with_r²SCAN's_phonons_in_meV/K": -0.397, "zero-point_shift_of_the_gap_at_a_fixed_lattice_with_r²SCAN's_phonons_in_meV": -100, "shift_of_the_gap_at_300_K_at_a_fixed_lattice_with_r²SCAN's_phonons_in_meV": -178, "band_gap_at_300_K_with_r²SCAN's_phonons_in_eV": 2.44, "Fröhlich_coupling_α_of_the_more_strongly_coupled_carrier_with_r²SCAN's_phonons": 2.1}, "structure": {"cell": {"a": 6.242}, "sites": [["Sr", "4a", 0, 0, 0], ["Se", "4b", 0.5, 0.5, 0.5]], "relaxed_in": "r²SCAN+rVV10", "starting_structure": "a measured one from the Crystallography Open Database"}, "notes_on_the_results": {"notes": ["The gap with temperature, by the non-adiabatic theory of Allen, Heine and Cardona in VASP, with r²SCAN's electrons and harmonic phonons in the ground state's own cell. Between the ground state's band edges this calculation has a gap of 2.64 eV.", "At a fixed lattice, zero-point motion moves the valence edge (at Γ) by +59 meV and the conduction edge (at X) by −41, and so the gap by −100. At 300 K these are +112, −65 and −178 meV.", "For comparison, the long-range field of polar phonons alone would bind a hole by 55 meV (α = 2.1, with ⟨√m⟩² = 0.68 electron masses), and an electron by 44 meV (α = 1.7, with ⟨√m⟩² = 0.43 electron masses). That is Fröhlich's αħω, with ε∞ = 4.7, ε₀ = 10.0 and a mean polar phonon of 26 meV. The Born charges and ε∞ are by perturbation theory in our DFT code, with r²SCAN.", "The phonons' mean energy is 15 meV. The atoms' root mean square displacements along one axis at 0 and 300 K are, in pm: Se 4.4 and 9.7; Sr 4.3 and 9.8.", "The thermal expansion is by the quasi-harmonic approximation to first order, in the learned potential PET-OMAD, on a structure that the potential relaxed and DFT didn't. Put on the ground state's own cell, it changes the volume by +0.42% at 0 K and +1.44% at 300 K. In r²SCAN+rVV10 that moves the gap by +9 and +30 meV, with a slope of +0.089 meV/K near 300 K. A second learned potential, PET-MAD, gives its own expansion, likewise of a structure that it relaxed, by which the gap in r²SCAN+rVV10 moves by +8 and +28 meV, with a slope of +0.084 meV/K. Such potentials' expansions are typically 10 to 20% off measurement.", "In all, the gap lies −91 meV from the static crystal's at 0 K, and −148 meV at 300 K. Near 300 K it changes by −0.308 meV/K: −0.397 by vibrations and +0.089 by expansion. With r²SCAN+rVV10's static gap of 2.59 eV, that leaves 2.44 eV at 300 K.", "The phonons were calculated in one supercell, of 54 atoms and with one wave vector for its electrons, and interpolated to a mesh of 28×28×28, with a correction for longer polar waves. Halving that mesh moves the shifts at 0 and 300 K by 15 and 1 meV, and the slope by 0.07 meV/K. The sum's broadening, of 20 meV, makes the polar phonons' part of the slope a tenth or two too steep."], "on_the_method": {"caveats": ["A second learned potential, PET-MAD, gives its own expansion, likewise of a structure that it relaxed, by which the gap in r²SCAN+rVV10 moves by +8 and +28 meV, with a slope of +0.084 meV/K. Such potentials' expansions are typically 10 to 20% off measurement."]}}, "run_times": {"this_calculation": ["Our DFT code, r²SCAN single point (2 atoms, 5×5×5 k-mesh): 1 s on 4 vCPUs (AMD EPYC).", "Our DFT code, r²SCAN DFPT permittivity and Born charges with their ground state (2 atoms, 5×5×5 k-mesh, 6×6×6 k-mesh for the field's response in a reduced basis): 19 s on 4 vCPUs (Intel Xeon).", "The learned potential PET-OMAD, relaxation, and quasi-harmonic phonons in supercells (2-atom unit cell): 26 s on 4 vCPUs (AMD EPYC).", "Our DFT code, r²SCAN+rVV10 single point, 7 runs (2 atoms, 9×9×9 k-mesh): 2 to 12 s each on 4 vCPUs (Intel Xeon), summing to 58 s.", "Our DFT code, r²SCAN+rVV10 single point with band energies, 7 runs (2 atoms, 5×5×5 k-mesh, bands at 33 k-points): 2 to 3 s each on 4 vCPUs, summing to 15 s.", "The learned potential PET-MAD, relaxation, and quasi-harmonic phonons in supercells (2-atom unit cell): 32 s on 4 vCPUs (AMD EPYC)."]}}